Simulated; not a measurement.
{"series": "ZrO2 with 2 X on cation sites and 1 anion vacancy, in a cell of 32 formula units, with the dopants filling adjacent cation planes in turn, normal to the polar phase's b axis, stress-free", "what_changes": "the element X", "about": "These values are gathered from the members' own records, and the series may have further members that aren't given here. A pair of members is compared in the methods that have both. The methods disagree on it if two put it in opposite orders, each by more than any stated margin, and it's otherwise too close to tell if one is within that margin. Signs are counted likewise. A percentage is null where the mean size is within the margin. Agreement between methods doesn't show that they're right.", "quantities": [{"quantity": "the monoclinic (P2₁/c) phase's energy over the polar phase's, in meV per formula unit", "methods_and_checks": ["DFT, from structures that the learned potential PET-MAD proposed. Each semilocal functional has its own relaxations, and any other method is a single point on those of r²SCAN+rVV10. The nearest checks against measurements follow, for r²SCAN+rVV10. The tetragonal phase's energy over the monoclinic's at 0 K, against the heats of that change in hot HfO2 and ZrO2: 28% too high on 2 values (mark 30%); the change is 98% off. This missed our marks. Whether the dopants with which one lab found a high remanent polarisation (Y, La, Sr, Ba, Nd, Sm and Er) favour polar over monoclinic HfO2, at 6.25%, more than those with a low one (Al, Ga, In, Mg, Co and Ni): 42 of 42 pairs go the right way. This met our marks. The order within either group wasn't tested. Which way HfO2's phases move with more Y, Sr, Ba, Mg or Ce, against experiment: 5 of 6 go the right way. This met our marks. The wrong one is Mg's."], "members": [{"member": "Al", "r²SCAN+rVV10": -31.9, "r²SCAN": -46.0, "PBEsol": -48.3, "LDA": -36.3, "HSE06": -58.3}, {"member": "Y", "r²SCAN+rVV10": -27.5, "r²SCAN": -43.2, "PBEsol": -45.4, "LDA": -32.3, "HSE06": -55.5}, {"member": "La", "r²SCAN+rVV10": -13.9, "r²SCAN": -27.5, "PBEsol": -30.1, "LDA": -17.5, "HSE06": -36.8}], "agreement": {"margin": 2.0, "all methods": {"on_each_member's_sign": {"agree": 3, "disagree": 0}, "on_each_pair's_order": {"agree": 3, "disagree": 0}}, "r²SCAN against r²SCAN+rVV10": {"on_each_member's_sign": {"agree": 3, "disagree": 0}, "on_each_pair's_order": {"agree": 3, "disagree": 0}, "mean_difference": -14.5, "mean_absolute_difference_as_percent_of_the_mean_size": 59.2, "mean_absolute_difference_in_changes_between_members_as_percent_of_their_mean_size": 11.7}, "PBEsol against r²SCAN+rVV10": {"on_each_member's_sign": {"agree": 3, "disagree": 0}, "on_each_pair's_order": {"agree": 3, "disagree": 0}, "mean_difference": -16.8, "mean_absolute_difference_as_percent_of_the_mean_size": 68.9, "mean_absolute_difference_in_changes_between_members_as_percent_of_their_mean_size": 9.4}, "LDA against r²SCAN+rVV10": {"on_each_member's_sign": {"agree": 3, "disagree": 0}, "on_each_pair's_order": {"agree": 3, "disagree": 0}, "mean_difference": -4.27, "mean_absolute_difference_as_percent_of_the_mean_size": 17.5, "mean_absolute_difference_in_changes_between_members_as_percent_of_their_mean_size": 6.7}, "HSE06 against r²SCAN+rVV10": {"on_each_member's_sign": {"agree": 3, "disagree": 0}, "on_each_pair's_order": {"agree": 3, "disagree": 0}, "mean_difference": -25.8, "mean_absolute_difference_as_percent_of_the_mean_size": 105.5, "mean_absolute_difference_in_changes_between_members_as_percent_of_their_mean_size": 28.3}}}, {"quantity": "the tetragonal (P4₂/nmc) phase's energy over the polar phase's, in meV per formula unit", "methods_and_checks": ["DFT, from structures that the learned potential PET-MAD proposed. Each semilocal functional has its own relaxations, and any other method is a single point on those of r²SCAN+rVV10. The nearest checks against measurements follow, for r²SCAN+rVV10. The tetragonal phase's energy over the monoclinic's at 0 K, against the heats of that change in hot HfO2 and ZrO2: 28% too high on 2 values (mark 30%); the change is 98% off. This missed our marks. Whether the dopants with which one lab found a high remanent polarisation (Y, La, Sr, Ba, Nd, Sm and Er) favour polar over monoclinic HfO2, at 6.25%, more than those with a low one (Al, Ga, In, Mg, Co and Ni): 42 of 42 pairs go the right way. This met our marks. The order within either group wasn't tested. Which way HfO2's phases move with more Y, Sr, Ba, Mg or Ce, against experiment: 5 of 6 go the right way. This met our marks. The wrong one is Mg's."], "members": [{"member": "Al", "r²SCAN+rVV10": -24.6, "r²SCAN": -14.9, "PBEsol": -21.5, "LDA": -44.9, "HSE06": -11.8}, {"member": "Y", "r²SCAN+rVV10": 3.7, "r²SCAN": 9.9, "PBEsol": 3.3, "LDA": -16.4, "HSE06": 10.7}, {"member": "La", "r²SCAN+rVV10": 8.2, "r²SCAN": 12.3, "PBEsol": 5.2, "LDA": -12.5, "HSE06": 11.5}], "agreement": {"margin": 2.0, "all methods": {"on_each_member's_sign": {"agree": 1, "disagree": 2}, "on_each_pair's_order": {"agree": 2, "disagree": 0, "too_close_to_tell": 1}}, "r²SCAN against r²SCAN+rVV10": {"on_each_member's_sign": {"agree": 3, "disagree": 0}, "on_each_pair's_order": {"agree": 3, "disagree": 0}, "mean_difference": 6.67, "mean_absolute_difference_as_percent_of_the_mean_size": 54.8, "mean_absolute_difference_in_changes_between_members_as_percent_of_their_mean_size": 17.1}, "PBEsol against r²SCAN+rVV10": {"on_each_member's_sign": {"agree": 3, "disagree": 0}, "on_each_pair's_order": {"agree": 2, "disagree": 0, "too_close_to_tell": 1}, "mean_difference": -0.1, "mean_absolute_difference_as_percent_of_the_mean_size": 17.8, "mean_absolute_difference_in_changes_between_members_as_percent_of_their_mean_size": 18.6}, "LDA against r²SCAN+rVV10": {"on_each_member's_sign": {"agree": 1, "disagree": 2}, "on_each_pair's_order": {"agree": 3, "disagree": 0}, "mean_difference": -20.4, "mean_absolute_difference_as_percent_of_the_mean_size": 167.4, "mean_absolute_difference_in_changes_between_members_as_percent_of_their_mean_size": 1.8}, "HSE06 against r²SCAN+rVV10": {"on_each_member's_sign": {"agree": 3, "disagree": 0}, "on_each_pair's_order": {"agree": 2, "disagree": 0, "too_close_to_tell": 1}, "mean_difference": 7.7, "mean_absolute_difference_as_percent_of_the_mean_size": 63.3, "mean_absolute_difference_in_changes_between_members_as_percent_of_their_mean_size": 29.0}}}, {"quantity": "the polar phase's gap, in eV", "methods_and_checks": ["DFT, from structures that the learned potential PET-MAD proposed. Each semilocal functional has its own relaxations, and any other method is a single point on those of r²SCAN+rVV10. The gap counts a defect's level. The nearest checks against measurements follow. The HSE06 gap, against a film of Hf0.5Zr0.5O2: 6% too high on 1 value (mark 10%). This met our marks."], "members": [{"member": "Al", "r²SCAN+rVV10": 4.1, "r²SCAN": 4.18, "PBEsol": 3.68, "LDA": 3.64, "HSE06": 5.26}, {"member": "Y", "r²SCAN+rVV10": 3.78, "r²SCAN": 3.86, "PBEsol": 3.37, "LDA": 3.34, "HSE06": 4.88}, {"member": "La", "r²SCAN+rVV10": 3.86, "r²SCAN": 3.92, "PBEsol": 3.42, "LDA": 3.39, "HSE06": 4.94}], "agreement": {"margin": 0.03, "all methods": {"on_each_member's_sign": {"agree": 3, "disagree": 0}, "on_each_pair's_order": {"agree": 3, "disagree": 0}}, "r²SCAN against r²SCAN+rVV10": {"on_each_member's_sign": {"agree": 3, "disagree": 0}, "on_each_pair's_order": {"agree": 3, "disagree": 0}, "mean_difference": 0.0733, "mean_absolute_difference_as_percent_of_the_mean_size": 1.9, "mean_absolute_difference_in_changes_between_members_as_percent_of_their_mean_size": 6.3}, "PBEsol against r²SCAN+rVV10": {"on_each_member's_sign": {"agree": 3, "disagree": 0}, "on_each_pair's_order": {"agree": 3, "disagree": 0}, "mean_difference": -0.423, "mean_absolute_difference_as_percent_of_the_mean_size": 10.8, "mean_absolute_difference_in_changes_between_members_as_percent_of_their_mean_size": 9.4}, "LDA against r²SCAN+rVV10": {"on_each_member's_sign": {"agree": 3, "disagree": 0}, "on_each_pair's_order": {"agree": 3, "disagree": 0}, "mean_difference": -0.457, "mean_absolute_difference_as_percent_of_the_mean_size": 11.7, "mean_absolute_difference_in_changes_between_members_as_percent_of_their_mean_size": 9.4}, "HSE06 against r²SCAN+rVV10": {"on_each_member's_sign": {"agree": 3, "disagree": 0}, "on_each_pair's_order": {"agree": 3, "disagree": 0}, "mean_difference": 1.11, "mean_absolute_difference_as_percent_of_the_mean_size": 28.4, "mean_absolute_difference_in_changes_between_members_as_percent_of_their_mean_size": 25.0}}}, {"quantity": "the barrier to uniform reversal by the tetragonal structure, in meV per formula unit", "methods_and_checks": ["DFT, from structures that the learned potential PET-MAD proposed. Each semilocal functional has its own relaxations, and any other method is a single point on those of r²SCAN+rVV10. A barrier is its top over the starting state, so it leaves out the larger climb from any lower structure on the way. Barriers have no measured values. The nearest checks against measurements follow, for r²SCAN+rVV10. The steepest slope of a uniform reversal's energy against its polarisation, on the route where it's least, against the coercive fields along c of (111) HfO2 films with Ce, Y or Zr: 7.7 times as large on 5 values (mark 50%). This missed our marks. Films switch by nuclei and moving walls."], "members": [{"member": "Al", "note": "Its own record lists a doubt. In r²SCAN+rVV10 the band by the tetragonal structure passes through a structure 18 meV per formula unit below both polar states. The barrier that is given counts from the start, and the climb out of that structure is larger.", "r²SCAN+rVV10": 9.0, "r²SCAN": 9.2, "PBEsol": 10.7, "LDA": 7.8, "HSE06": 10.0}, {"member": "Y", "r²SCAN+rVV10": 25.4, "r²SCAN": 25.2, "PBEsol": 24.8, "LDA": 20.8, "HSE06": 24.8}, {"member": "La", "r²SCAN+rVV10": 41.9, "r²SCAN": 40.0, "PBEsol": 37.3, "LDA": 36.5, "HSE06": 37.9}], "agreement": {"margin": 2.0, "all methods": {"on_each_member's_sign": {"agree": 3, "disagree": 0}, "on_each_pair's_order": {"agree": 3, "disagree": 0}}, "r²SCAN against r²SCAN+rVV10": {"on_each_member's_sign": {"agree": 3, "disagree": 0}, "on_each_pair's_order": {"agree": 3, "disagree": 0}, "mean_difference": -0.633, "mean_absolute_difference_as_percent_of_the_mean_size": 3.0, "mean_absolute_difference_in_changes_between_members_as_percent_of_their_mean_size": 6.4}, "PBEsol against r²SCAN+rVV10": {"on_each_member's_sign": {"agree": 3, "disagree": 0}, "on_each_pair's_order": {"agree": 3, "disagree": 0}, "mean_difference": -1.17, "mean_absolute_difference_as_percent_of_the_mean_size": 9.0, "mean_absolute_difference_in_changes_between_members_as_percent_of_their_mean_size": 19.1}, "LDA against r²SCAN+rVV10": {"on_each_member's_sign": {"agree": 3, "disagree": 0}, "on_each_pair's_order": {"agree": 3, "disagree": 0}, "mean_difference": -3.73, "mean_absolute_difference_as_percent_of_the_mean_size": 14.7, "mean_absolute_difference_in_changes_between_members_as_percent_of_their_mean_size": 12.8}, "HSE06 against r²SCAN+rVV10": {"on_each_member's_sign": {"agree": 3, "disagree": 0}, "on_each_pair's_order": {"agree": 3, "disagree": 0}, "mean_difference": -1.2, "mean_absolute_difference_as_percent_of_the_mean_size": 7.3, "mean_absolute_difference_in_changes_between_members_as_percent_of_their_mean_size": 15.2}}}, {"quantity": "the barrier to uniform reversal across the cation planes, in meV per formula unit", "methods_and_checks": ["DFT, from structures that the learned potential PET-MAD proposed. Each semilocal functional has its own relaxations, and any other method is a single point on those of r²SCAN+rVV10. A barrier is its top over the starting state, so it leaves out the larger climb from any lower structure on the way. Barriers have no measured values. The nearest checks against measurements follow, for r²SCAN+rVV10. The steepest slope of a uniform reversal's energy against its polarisation, on the route where it's least, against the coercive fields along c of (111) HfO2 films with Ce, Y or Zr: 7.7 times as large on 5 values (mark 50%). This missed our marks. Films switch by nuclei and moving walls."], "members": [{"member": "Al", "r²SCAN+rVV10": 143.8, "r²SCAN": 155.6, "PBEsol": 145.5, "LDA": 143.6, "HSE06": 174.1}, {"member": "Y", "r²SCAN+rVV10": 133.1, "r²SCAN": 144.7, "PBEsol": 137.1, "LDA": 133.7, "HSE06": 166.0}, {"member": "La", "r²SCAN+rVV10": 131.5, "r²SCAN": 143.1, "PBEsol": 134.6, "LDA": 132.3, "HSE06": 162.6}], "agreement": {"margin": 2.0, "all methods": {"on_each_member's_sign": {"agree": 3, "disagree": 0}, "on_each_pair's_order": {"agree": 2, "disagree": 0, "too_close_to_tell": 1}}, "r²SCAN against r²SCAN+rVV10": {"on_each_member's_sign": {"agree": 3, "disagree": 0}, "on_each_pair's_order": {"agree": 2, "disagree": 0, "too_close_to_tell": 1}, "mean_difference": 11.7, "mean_absolute_difference_as_percent_of_the_mean_size": 8.6, "mean_absolute_difference_in_changes_between_members_as_percent_of_their_mean_size": 1.6}, "PBEsol against r²SCAN+rVV10": {"on_each_member's_sign": {"agree": 3, "disagree": 0}, "on_each_pair's_order": {"agree": 2, "disagree": 0, "too_close_to_tell": 1}, "mean_difference": 2.93, "mean_absolute_difference_as_percent_of_the_mean_size": 2.2, "mean_absolute_difference_in_changes_between_members_as_percent_of_their_mean_size": 18.7}, "LDA against r²SCAN+rVV10": {"on_each_member's_sign": {"agree": 3, "disagree": 0}, "on_each_pair's_order": {"agree": 2, "disagree": 0, "too_close_to_tell": 1}, "mean_difference": 0.4, "mean_absolute_difference_as_percent_of_the_mean_size": 0.4, "mean_absolute_difference_in_changes_between_members_as_percent_of_their_mean_size": 8.1}, "HSE06 against r²SCAN+rVV10": {"on_each_member's_sign": {"agree": 3, "disagree": 0}, "on_each_pair's_order": {"agree": 2, "disagree": 0, "too_close_to_tell": 1}, "mean_difference": 31.4, "mean_absolute_difference_as_percent_of_the_mean_size": 23.1, "mean_absolute_difference_in_changes_between_members_as_percent_of_their_mean_size": 21.1}}}, {"quantity": "the barrier on the lowest free path found, in meV per formula unit", "methods_and_checks": ["DFT, from structures that the learned potential PET-MAD proposed. Each semilocal functional has its own relaxations, and any other method is a single point on those of r²SCAN+rVV10. A barrier is its top over the starting state, so it leaves out the larger climb from any lower structure on the way. On a free path the rows of atoms needn't reverse in step, so its barrier depends on the cell's size. The main method is r²SCAN+rVV10. The other methods have only the saddle that is highest in the main one. Barriers have no measured values. The nearest checks against measurements follow, for r²SCAN+rVV10. The steepest slope of a uniform reversal's energy against its polarisation, on the route where it's least, against the coercive fields along c of (111) HfO2 films with Ce, Y or Zr: 7.7 times as large on 5 values (mark 50%). This missed our marks. Films switch by nuclei and moving walls."], "members": [{"member": "Al", "note": "Not every route had a reversed state to search towards.", "r²SCAN+rVV10": 6.4, "r²SCAN": 6.8, "PBEsol": 7.5, "LDA": 4.6, "HSE06": 7.2}, {"member": "Y", "r²SCAN+rVV10": 20.8, "r²SCAN": 21.6, "PBEsol": 20.1, "LDA": 13.8, "HSE06": 21.0}, {"member": "La", "r²SCAN+rVV10": 32.8, "r²SCAN": 30.6, "PBEsol": 29.4, "LDA": 28.6, "HSE06": 28.3}], "agreement": {"margin": 2.0, "all methods": {"on_each_member's_sign": {"agree": 3, "disagree": 0}, "on_each_pair's_order": {"agree": 3, "disagree": 0}}, "r²SCAN against r²SCAN+rVV10": {"on_each_member's_sign": {"agree": 3, "disagree": 0}, "on_each_pair's_order": {"agree": 3, "disagree": 0}, "mean_difference": -0.333, "mean_absolute_difference_as_percent_of_the_mean_size": 5.7, "mean_absolute_difference_in_changes_between_members_as_percent_of_their_mean_size": 11.4}, "PBEsol against r²SCAN+rVV10": {"on_each_member's_sign": {"agree": 3, "disagree": 0}, "on_each_pair's_order": {"agree": 3, "disagree": 0}, "mean_difference": -1.0, "mean_absolute_difference_as_percent_of_the_mean_size": 8.7, "mean_absolute_difference_in_changes_between_members_as_percent_of_their_mean_size": 17.0}, "LDA against r²SCAN+rVV10": {"on_each_member's_sign": {"agree": 3, "disagree": 0}, "on_each_pair's_order": {"agree": 3, "disagree": 0}, "mean_difference": -4.33, "mean_absolute_difference_as_percent_of_the_mean_size": 21.7, "mean_absolute_difference_in_changes_between_members_as_percent_of_their_mean_size": 19.7}, "HSE06 against r²SCAN+rVV10": {"on_each_member's_sign": {"agree": 3, "disagree": 0}, "on_each_pair's_order": {"agree": 3, "disagree": 0}, "mean_difference": -1.17, "mean_absolute_difference_as_percent_of_the_mean_size": 9.2, "mean_absolute_difference_in_changes_between_members_as_percent_of_their_mean_size": 20.1}}}, {"quantity": "the polarisation that reverses by the tetragonal structure, in μC/cm²", "methods_and_checks": ["DFT, from structures that the learned potential PET-MAD proposed. Each semilocal functional has its own relaxations, and any other method is a single point on those of r²SCAN+rVV10. The nearest checks against measurements follow, for r²SCAN+rVV10. The polarisation by the tetragonal route, against spontaneous ones inferred from Y-doped HfO2 films: 12% off on 3 values (mark 20%). This met our marks. That polarisation, against √3 times the remanent one of (111) HfO2 films with Ce, Y or Zr: 2.1 times as large on 5 values (mark 20%); the changes are 46% off; 2 of 2 go the right way. This missed our marks. A remanent value counts only the part of a film that is polar and switches."], "members": [{"member": "Al", "r²SCAN+rVV10": 37.0, "r²SCAN": 35.3, "PBEsol": 39.5, "LDA": 40.9}, {"member": "Y", "r²SCAN+rVV10": 47.9, "r²SCAN": 46.1, "PBEsol": 48.7, "LDA": 50.2}, {"member": "La", "r²SCAN+rVV10": 47.3, "r²SCAN": 45.1, "PBEsol": 47.7, "LDA": 49.0}], "agreement": {"margin": 0.3, "all methods": {"on_each_member's_sign": {"agree": 3, "disagree": 0}, "on_each_pair's_order": {"agree": 3, "disagree": 0}}, "r²SCAN against r²SCAN+rVV10": {"on_each_member's_sign": {"agree": 3, "disagree": 0}, "on_each_pair's_order": {"agree": 3, "disagree": 0}, "mean_difference": -1.9, "mean_absolute_difference_as_percent_of_the_mean_size": 4.3, "mean_absolute_difference_in_changes_between_members_as_percent_of_their_mean_size": 4.6}, "PBEsol against r²SCAN+rVV10": {"on_each_member's_sign": {"agree": 3, "disagree": 0}, "on_each_pair's_order": {"agree": 3, "disagree": 0}, "mean_difference": 1.23, "mean_absolute_difference_as_percent_of_the_mean_size": 2.8, "mean_absolute_difference_in_changes_between_members_as_percent_of_their_mean_size": 19.3}, "LDA against r²SCAN+rVV10": {"on_each_member's_sign": {"agree": 3, "disagree": 0}, "on_each_pair's_order": {"agree": 3, "disagree": 0}, "mean_difference": 2.63, "mean_absolute_difference_as_percent_of_the_mean_size": 6.0, "mean_absolute_difference_in_changes_between_members_as_percent_of_their_mean_size": 20.2}}}, {"quantity": "the polarisation that reverses across the cation planes, in μC/cm²", "methods_and_checks": ["DFT, from structures that the learned potential PET-MAD proposed. Each semilocal functional has its own relaxations, and any other method is a single point on those of r²SCAN+rVV10. The nearest checks against measurements follow, for r²SCAN+rVV10. The polarisation by the tetragonal route, against spontaneous ones inferred from Y-doped HfO2 films: 12% off on 3 values (mark 20%). This met our marks. That polarisation, against √3 times the remanent one of (111) HfO2 films with Ce, Y or Zr: 2.1 times as large on 5 values (mark 20%); the changes are 46% off; 2 of 2 go the right way. This missed our marks. A remanent value counts only the part of a film that is polar and switches."], "members": [{"member": "Al", "r²SCAN+rVV10": 75.1, "r²SCAN": 76.7, "PBEsol": 74.2, "LDA": 73.9}, {"member": "Y", "r²SCAN+rVV10": 66.4, "r²SCAN": 67.9, "PBEsol": 66.3, "LDA": 66.4}, {"member": "La", "r²SCAN+rVV10": 65.8, "r²SCAN": 67.4, "PBEsol": 66.1, "LDA": 66.1}], "agreement": {"margin": 0.3, "all methods": {"on_each_member's_sign": {"agree": 3, "disagree": 0}, "on_each_pair's_order": {"agree": 2, "disagree": 0, "too_close_to_tell": 1}}, "r²SCAN against r²SCAN+rVV10": {"on_each_member's_sign": {"agree": 3, "disagree": 0}, "on_each_pair's_order": {"agree": 3, "disagree": 0}, "mean_difference": 1.57, "mean_absolute_difference_as_percent_of_the_mean_size": 2.3, "mean_absolute_difference_in_changes_between_members_as_percent_of_their_mean_size": 1.1}, "PBEsol against r²SCAN+rVV10": {"on_each_member's_sign": {"agree": 3, "disagree": 0}, "on_each_pair's_order": {"agree": 2, "disagree": 0, "too_close_to_tell": 1}, "mean_difference": -0.233, "mean_absolute_difference_as_percent_of_the_mean_size": 0.6, "mean_absolute_difference_in_changes_between_members_as_percent_of_their_mean_size": 12.9}, "LDA against r²SCAN+rVV10": {"on_each_member's_sign": {"agree": 3, "disagree": 0}, "on_each_pair's_order": {"agree": 2, "disagree": 0, "too_close_to_tell": 1}, "mean_difference": -0.3, "mean_absolute_difference_as_percent_of_the_mean_size": 0.7, "mean_absolute_difference_in_changes_between_members_as_percent_of_their_mean_size": 16.1}}}]}